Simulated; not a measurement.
{"formula": "Hf2AgAu3", "space_group": "P4mm", "property": "relaxed structure and formation energy", "method": {"name": "r²SCAN", "program": "our DFT code", "known_error": "On alloys and other crystals with few anions or none in our tests, it missed measured formation enthalpies by 0.05 eV per atom and volumes by 1.5% on average. Its competing phases and elements may have used any of our builds. Put on one zero, their energies agreed within 0.13 meV per atom in nine of ten, but about one magnetic run in fifty ended in another state."}, "notes": ["A learned potential took the relaxation's first steps, and DFT finished it. No distortion of lower symmetry was looked for, except any that an order of spins or orbitals brings, so the crystal may be unstable against one.", "The values with spin–orbit coupling rest on a further run, with no atom moved and the spins started along c. All the others leave it out. In our tests on six compounds, our DFT code and VASP differed by 0.01 eV per atom on average in the coupling's effect on the formation energy.", "The hull is built from a list of measured and predicted phases of these elements, in the same method. Most of those were relaxed by a learned potential and then loosely by DFT, which in a few left the potential's cell as it was.", "In our tests the cohesive energies of 22 transition metals missed by 0.4 eV per atom on average, and a compound carries its elements' errors in proportion.", "The states at the Fermi level are averaged over about 0.1 eV.", "A label such as Hf1 counts that element's sites, in the structure's order.", "The formation energy is relative to hcp Hf, fcc Ag and fcc Au.", "Our list of phases has no other structure of this formula, so none was compared."], "caution": "Some of these results are doubtful; see the notes after them.", "values": {"formation_energy_eV_per_atom": -0.46, "energy_above_hull_meV_per_atom": 42, "cohesive_energy_eV_per_atom": 4.77, "band_gap_eV": 0.0, "states_at_fermi_level_per_eV_per_atom": 0.29, "unenhanced_sommerfeld_coefficient_mJ_per_K2_per_mol_of_atoms": 0.68, "density_g_per_cm3": 15.91, "volume_Å3_per_atom": 18.36, "magnetic_order": "antiferromagnetic", "kind_of_order_is_decided_in_this_method": false, "net_moment_μB_per_formula_unit": 0.0, "formation_energy_with_spin_orbit_eV_per_atom": -0.487, "band_gap_with_spin_orbit_eV": 0.0, "states_at_fermi_level_with_spin_orbit_per_eV_per_atom": 0.3, "dimensions_of_bonding": 3, "is_polar": true, "nearest_neighbours_Å": {"Ag–Au": 2.86, "Hf–Au": 2.87}, "neighbours": {"Hf1": "9 Au (4 at 2.89 and 5 at 2.93 Å), 1 Ag at 2.90 Å and 4 Hf at 3.54 Å", "Hf2": "6 Au (4 at 2.87, 1 at 2.89 and 1 at 2.92 Å), 4 Ag at 2.94 Å and 4 Hf at 3.54 Å", "Ag": "5 Au (4 at 2.86 and 1 at 2.94 Å) and 5 Hf (1 at 2.90 and 4 at 2.94 Å)", "Au1": "5 Hf (4 at 2.87 and 1 at 2.93 Å), 4 Au at 2.91 Å and 1 Ag at 2.94 Å", "Au2": "5 Hf at 2.89 Å and 5 Au (4 at 2.91 and 1 at 2.96 Å)", "Au3": "4 Ag at 2.86 Å, 5 Hf (1 at 2.92 and 4 at 2.93 Å) and 1 Au at 2.96 Å"}, "shortest_distances_of_other_pairs_Å": {"Ag–Ag": 3.54}, "lowest_mixture_of_other_formulas": [{"formula": "Hf7Au10", "space_group": "Cmce", "share_of_atoms": 0.708, "formation_energy_eV_per_atom": -0.603, "structure_is_from": "the Materials Project"}, {"formula": "Ag", "share_of_atoms": 0.167}, {"formula": "HfAu2", "space_group": "I4/mmm", "share_of_atoms": 0.125, "formation_energy_eV_per_atom": -0.596, "structure_is_from": "the Materials Project"}], "energy_above_that_mixture_meV_per_atom": 42}, "structure": {"cell": {"a": 3.545, "c": 8.769}, "sites": [["Hf", "1a", 0, 0, 0], ["Hf", "1b", 0.5, 0.5, 0.4937], ["Ag", "1a", 0, 0, 0.6693], ["Au", "1a", 0, 0, 0.3336], ["Au", "1b", 0.5, 0.5, 0.1642], ["Au", "1b", 0.5, 0.5, 0.8272]], "relaxed_in": "r²SCAN", "before_relaxation": {"source": "a calculated one from the Open Quantum Materials Database", "space_group": "P4mm", "cell": {"a": 3.57, "c": 8.814}, "sites": [["Hf", "1a", 0, 0, 0], ["Hf", "1b", 0.5, 0.5, 0.4933], ["Ag", "1a", 0, 0, 0.6684], ["Au", "1a", 0, 0, 0.334], ["Au", "1b", 0.5, 0.5, 0.164], ["Au", "1b", 0.5, 0.5, 0.8282]]}}, "notes_on_the_results": {"notes": ["The magnetic order is undecided, since the lowest states are too close to rank with confidence. DFT often gives a metal weak moments that the real one lacks, so this one's may not be real.", "Its electrons could fill whole bands, but these overlap the next by at least 0.81 eV."]}, "run_times": {"relaxation_and_ground_state": ["The learned potential PET-MAD, first guess at the structure, which DFT may not use (6 atoms): 11 s on 4 vCPUs (Intel Xeon).", "Our DFT code, r²SCAN single point, 11 runs: from 11 s (6 atoms, 100 k-points, spin-polarised) to 88 s (12 atoms, 150 k-points, spin-polarised, light settings) on 4 vCPUs (AMD EPYC), summing to 7.6 min.", "Our DFT code, r²SCAN single point (12 atoms, 392 k-points, spin-polarised): 36 s on 16 vCPUs (AMD EPYC).", "Our DFT code, r²SCAN relaxation, 2 runs (6 atoms, spin-polarised): 19 s (384 k-points, 5 steps) and 23 s (784 k-points, 4 steps) on 16 vCPUs (AMD EPYC).", "Our DFT code, r²SCAN single point with band energies (12 atoms, 392 k-points, bands at 130 k-points, spin-polarised): 58 s on 16 vCPUs (AMD EPYC).", "Our DFT code, r²SCAN single point with density of states (12 atoms, 98 k-points, 784-point k-mesh for the density of states, spin-polarised): 17 s on 16 vCPUs (AMD EPYC).", "Our DFT code, r²SCAN+SOC single point with density of states (12 atoms, 98 k-points, 784-point k-mesh for the density of states): 63 s on 16 vCPUs (AMD EPYC).", "Together these used 89 vCPU-minutes."]}}